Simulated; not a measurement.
{"formula": "Mg17RhAl11", "space_group": "Cm", "property": "electric field gradients and quadrupole couplings", "method": {"name": "r²SCAN", "program": "dft", "known_error": "In our tests on 74 crystals, 83 quadrupole couplings of various elements lay typically 10% from the measured ones, and within 25% four times in five, though small ones can be far off."}, "notes": ["The gradients are for atoms at rest. Vzz is the tensor's principal value of largest size. A coupling is the size of eQVzz/h, for the isotope's tabulated quadrupole moment Q (Stone, IAEA, INDC(NDS)-0833, 2021). A site's number counts its element's sites in the structure's order."], "caution": "Some of these results are doubtful; see the notes after them.", "values": {"sites": {"Mg1": {"Vzz_1e21_V_per_m2": -0.6, "asymmetry": 0.16, "isotope": "25Mg", "quadrupole_coupling_size_MHz": 2.91, "highest_NQR_line_MHz": 0.867}, "Mg2": {"Vzz_1e21_V_per_m2": -0.4, "asymmetry": 0.45, "isotope": "25Mg", "quadrupole_coupling_size_MHz": 1.93, "highest_NQR_line_MHz": 0.559}, "Mg3": {"Vzz_1e21_V_per_m2": -0.52, "asymmetry": 0.71, "isotope": "25Mg", "quadrupole_coupling_size_MHz": 2.51, "highest_NQR_line_MHz": 0.695}, "Mg4": {"Vzz_1e21_V_per_m2": 0.28, "asymmetry": 0.39, "isotope": "25Mg", "quadrupole_coupling_size_MHz": 1.36, "highest_NQR_line_MHz": 0.396}, "Mg5": {"Vzz_1e21_V_per_m2": -1.18, "asymmetry": 0.37, "isotope": "25Mg", "quadrupole_coupling_size_MHz": 5.66, "highest_NQR_line_MHz": 1.65}, "Mg6": {"Vzz_1e21_V_per_m2": 0.43, "asymmetry": 0.63, "isotope": "25Mg", "quadrupole_coupling_size_MHz": 2.07, "highest_NQR_line_MHz": 0.583}, "Mg7": {"Vzz_1e21_V_per_m2": 0.39, "asymmetry": 0.95, "isotope": "25Mg", "quadrupole_coupling_size_MHz": 1.86, "highest_NQR_line_MHz": 0.496}, "Mg8": {"Vzz_1e21_V_per_m2": -0.51, "asymmetry": 0.52, "isotope": "25Mg", "quadrupole_coupling_size_MHz": 2.46, "highest_NQR_line_MHz": 0.705}, "Mg9": {"Vzz_1e21_V_per_m2": -0.76, "asymmetry": 0.78, "isotope": "25Mg", "quadrupole_coupling_size_MHz": 3.66, "highest_NQR_line_MHz": 1.0}, "Mg10": {"Vzz_1e21_V_per_m2": -0.94, "asymmetry": 0.53, "isotope": "25Mg", "quadrupole_coupling_size_MHz": 4.52, "highest_NQR_line_MHz": 1.29}, "Mg11": {"Vzz_1e21_V_per_m2": 0.43, "asymmetry": 0.56, "isotope": "25Mg", "quadrupole_coupling_size_MHz": 2.06, "highest_NQR_line_MHz": 0.585}, "Rh": {"Vzz_1e21_V_per_m2": null}, "Al1": {"Vzz_1e21_V_per_m2": -1.92, "asymmetry": 0.41, "Vzz_axis": "towards a neighbouring Rh", "isotope": "27Al", "quadrupole_coupling_size_MHz": 6.8, "highest_NQR_line_MHz": 1.98}, "Al2": {"Vzz_1e21_V_per_m2": 0.28, "asymmetry": 0.69, "Vzz_axis": "at 79° to its shortest bond (to Al)", "isotope": "27Al", "quadrupole_coupling_size_MHz": 0.997, "highest_NQR_line_MHz": 0.278}, "Al3": {"Vzz_1e21_V_per_m2": -1.59, "asymmetry": 0.17, "Vzz_axis": "towards a neighbouring Rh", "isotope": "27Al", "quadrupole_coupling_size_MHz": 5.65, "highest_NQR_line_MHz": 1.69}, "Al4": {"Vzz_1e21_V_per_m2": -0.79, "asymmetry": 0.5, "Vzz_axis": "at 32° to its shortest bond (to Al)", "isotope": "27Al", "quadrupole_coupling_size_MHz": 2.79, "highest_NQR_line_MHz": 0.803}, "Al5": {"Vzz_1e21_V_per_m2": -0.3, "asymmetry": 0.33, "Vzz_axis": "at 82° to its shortest bond (to Al)", "isotope": "27Al", "quadrupole_coupling_size_MHz": 1.06, "highest_NQR_line_MHz": 0.312}, "Al6": {"Vzz_1e21_V_per_m2": 0.38, "asymmetry": 0.64, "Vzz_axis": "at 82° to its shortest bond (to Al)", "isotope": "27Al", "quadrupole_coupling_size_MHz": 1.36, "highest_NQR_line_MHz": 0.381}}}, "structure": {"cell": {"a": 10.398, "b": 14.766, "c": 8.893, "beta": 125.02}, "sites": [["Mg", "2a", 0, 0, 0], ["Mg", "2a", -0.0016, 0, 0.6357], ["Mg", "2a", 0.3198, 0, 0.7055], ["Mg", "2a", 0.3534, 0, 0.3413], ["Mg", "2a", 0.616, 0, 0.2783], ["Mg", "4b", 0.0181, 0.3019, 0.3106], ["Mg", "4b", 0.0475, 0.3605, 0.9969], ["Mg", "4b", 0.2027, 0.2003, 0.6807], ["Mg", "4b", 0.3315, 0.3328, 0.0036], ["Mg", "4b", 0.342, 0.3448, 0.3837], ["Mg", "4b", 0.4427, 0.1578, 0.595], ["Rh", "2a", 0.8277, 0, 0.1818], ["Al", "2a", 0.6454, 0, 0.8382], ["Al", "4b", -0.002, 0.1819, 0.8084], ["Al", "4b", 0.0858, 0.0903, 0.3568], ["Al", "4b", 0.1869, 0.1826, 0.1841], ["Al", "4b", 0.2256, 0.4086, 0.6301], ["Al", "4b", 0.276, 0.0897, 0.9917]], "relaxed_in": "r²SCAN", "starting_structure": "a calculated one from the Materials Project"}, "ground_state": {"method": "r²SCAN", "program": "dft", "energy_above_hull_meV_per_atom": 20, "magnetic_order": "none"}, "notes_on_the_results": {"notes": ["In 10²¹ V/m², Vzz comes out as −0.76 (asymmetry 0.69) at Rh. That isn't given as a value, since it changes much with the k-points.", "At Al2, a coarser mesh of k-points changes the gradient by 8%.", "At Al5, a coarser mesh of k-points changes the gradient by 15%.", "At Al6, a coarser mesh of k-points changes the gradient by 6%.", "By Löwdin's projections, Al1's p orbital along the axis of Vzz holds 1.08 electrons, and the two across it 1.03 each on average; Al3's p orbital along the axis of Vzz holds 1.06 electrons, and the two across it 1.05 each on average; Al4's p orbital along the axis of Vzz holds 1.11 electrons, and the two across it 1.00 each on average. These counts move charge from anions to cations, so they compare only between sites with like neighbours, and to about 0.03 electron. In our tests an imbalance of under 0.2 electron followed the gradient poorly.", "At Mg1, Mg2, Mg3, Mg4, Mg5, Mg6, Mg7, Mg8, Mg9, Mg10 and Mg11, a coarser mesh of k-points may change the gradient by up to a quarter, or by 0.04 × 10²¹ V/m² where it is small.", "Where the asymmetry is near 1, Vzz's sign and axis say little."]}, "run_times": {"this_property": ["r²SCAN single point with electric field gradients, 2 runs (29 atoms): 26 s (96 k-points) and 38 s (192 k-points) on 16 vCPUs (AMD EPYC).", "r²SCAN single point (29 atoms, 180 k-points): 30 s on 16 vCPUs (AMD EPYC).", "Together these used 25 vCPU-minutes."]}}